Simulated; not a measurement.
{"property": "binding of a point defect to a dislocation", "host": "SiC", "host_structure": "zinc-blende", "dislocation": "30° Shockley partial", "burgers_vector": "1/6⟨112⟩, 1.78 Å long", "line": "⟨110⟩", "glide_plane": "{111}", "core": "Si core", "form": "glide set, with its core atoms paired along the line", "defect": "Al in place of Si", "series": ["Substitutes for Si, and its vacancy, at the 30° Shockley partial (Si core) in 3C-SiC, by defect", "Al in place of Si at the dislocations of 3C-SiC, by dislocation"], "definition": "The defect's energy in the perfect crystal less that at its best place found at the core, each over the same cell without it, so that a positive value means attraction. The defect is defined by the atoms added and removed, and may take any shape. The main value has the Fermi level at the middle of each method's own gap, and on each side the charge that HSE06 makes stable there, among those found. The cores' own bands keep their filling.", "cell": "A periodic cell of 576 atoms, 12.3 Å long along the line, has two straight dislocations of opposite sign, joined by a ribbon of intrinsic stacking fault. Each lies 15 Å from the nearest other, and the cell was strained to cancel its mean stress, except along the line. The two cores are chemically unlike. One dislocation takes the defect.", "method": "Plane-wave PAW DFT in our DFT code, at 0 K, with no vibrations or spin–orbit coupling. Every run has a cutoff of 330 eV (the middle of its fade, and below the program's default for many elements) and Gaussian smearing of 0.01 eV. r²SCAN relaxed the structures, at its own lattice. The values in HSE06 and a dielectric-dependent r²SCAN hybrid (15.3% exact exchange, which is 1/ε∞ in r²SCAN) are single points on those. Each supercell's energy follows our DFT code's search for lower electronic states, magnetic ones included. The reference is a perfect supercell of 576 atoms with the same length along the line. Forces are under 0.02 eV/Å, at the k-point (¼, ¼, ¼). Charged cells have Kumagai and Oba's correction, with r²SCAN's static permittivity (a mean of 9.8), and the two cells are aligned by the potential at the atoms farthest from the cores. A charge counts only where our own test finds its carriers bound to the defect, and not spread through the cell or along a core. A carrier that only a hybrid's own relaxation would trap is missed.", "search": "At the core the learned potential PET-MAD made 62 relaxations, from unlike sites and from random leaps. At each charge of the main search another learned potential relaxed 40 starts. DFT relaxed 23 structures: the lowest of those and some sites picked for their strain or bonding, and at other charges its own lowest and some with a bond opened. The perfect crystal was searched likewise, with 3 in DFT.", "known_errors": "This kind of calculation missed its small check against measurements. In Si, r²SCAN binds neutral O 44% and neutral B 90% more strongly than measured, and neutral Au 53% more weakly, though measurements average over sites. A weaker check of sites, mostly against images of nitride alloys, passed with 9 of 10: in eight cases in GaN, AlN and diamond (four from one experiment) r²SCAN puts the solute on the observed side of the core, as its size alone would, and in GaN it picks the dislocation that gathers more Al, but not the one that gathers more Mg. Binding energies in other hosts, and the charge levels, are unchecked. In 15 repeats, a cell with 1.8 times the atoms changed r²SCAN's binding by 0.025 eV (3%) on average, and by up to 0.08 eV (20%) for a charged dopant in GaAs. In 5, a longer line changed it by 0.016 eV (1%) on average. In 29 random cases, two searches from different seeds, one twice as wide and neither with exchanges of atoms, gave main values within 0.05 eV in 25. For a vacancy and an interstitial in SiC they differed by 0.6 and 0.7 eV (19 and 66%). In 6 cases the energy at some charge differed by over 0.1 eV, so the other charges and the levels are less sure. On 67 bindings in 14 semiconductors, r²SCAN in VASP differed by 0.024 eV (2%) on average, and at most by 0.18 eV (43%), for Cu in InP. That leaves out five in which VASP ended in another spin state, and those in which it gave no value. In 58 tests of r²SCAN, PBEsol and RPBE on small cells, these settings gave forces within 0.5% of those at 600 eV with the default cores.", "charge": {"at_the_core": 1, "in_the_perfect_crystal": -1}, "binding_energy_eV": {"r²SCAN": 0.72, "HSE06": 1.0, "dielectric-dependent r²SCAN hybrid": 0.86}, "agreement": "All find attraction. They span 0.28 eV, or 33% of their mean size.", "by_charge": {"+3": {"r²SCAN at the core": "3 C at 1.89 Å, 0.0 μB, but not stable while the clean core is neutral, so the core itself may hold these carriers", "r²SCAN in the perfect crystal": "not calculated"}, "+2": {"r²SCAN at the core": "3 C at 1.89 Å, 1.0 μB, but not stable while the clean core is neutral, so the core itself may hold these carriers", "r²SCAN in the perfect crystal": "not calculated"}, "+1": {"r²SCAN at the core": "3 C at 1.89–1.90 Å, 0.0 μB", "r²SCAN in the perfect crystal": "leaves holes in a band"}, "0": {"r²SCAN at the core": "4 C at 1.94–2.07 Å, 1.0 μB", "r²SCAN in the perfect crystal": "leaves holes in a band"}, "−1": {"r²SCAN at the core": "4 C at 1.99–2.04 Å, 0.0 μB", "r²SCAN in the perfect crystal": "4 C at 1.97–1.98 Å, 0.0 μB", "binding_eV": {"r²SCAN": 0.43, "HSE06": 0.44}}}, "charge_levels": {"about": "Transitions between the charges that count, in eV above the perfect crystal's valence edge, so with no shallow, hydrogen-like ones. HSE06 has only the charges that r²SCAN makes stable in or near its gap, at the core or in the crystal. The core's are given only within the window in which the clean core stays neutral, as judged by the clean array's bands and by opening a bond to trap two carriers.", "r²SCAN": {"crystal's_gap": 1.72, "in_the_perfect_crystal": "none found", "window": [0.49, 1.72], "at_the_core": {"+1/−1": 1.0}, "binding_eV_with_the_Fermi_level_at_the_window's_ends": [1.46, 0.43]}, "HSE06": {"crystal's_gap": 2.23, "in_the_perfect_crystal": "none found", "window": [0.77, 2.23], "at_the_core": {"+1/−1": 1.39}, "binding_eV_with_the_Fermi_level_at_the_window's_ends": [1.68, 0.44]}}, "by_place": {"about": "r²SCAN's binding at each unlike place that it relaxed, with the charge −1 there and in the perfect crystal.", "columns": ["x from the core's middle (Å)", "y", "the clean site's volume (% over the crystal's)", "nearest atoms", "binding (eV)"], "rows": [[1.5, -2.1, 5.8, "4 C at 1.99–2.04 Å", 0.43], [1.5, -2.1, 5.2, "4 C at 1.99–2.05 Å", 0.42], [2.6, 0.4, -2.1, "4 C at 1.95–2.05 Å", 0.26], [-7.9, 7.9, 0.1, "4 C at 1.97–1.98 Å", 0.03, "between the dislocations"], [-0.8, 3.0, -4.6, "4 C at 1.94–1.98 Å", -0.16], [0.1, 0.6, 11.9, "3 C at 1.92–1.96 Å", -0.38]]}, "structures_in_r²SCAN": {"about": "Of the main states. Atoms are given in Å from the guest, with z along the line, and at the core y normal to {111}. The crystal's nearest neighbours are 1.89 Å apart. A Löwdin charge depends on its basis, and suits only a comparison of the two places.", "clean_core": {"period_ang": 6.16, "in_6.16_ang_of_line": {"rings_of_3_4_5_or_7_atoms": {"5": 3}, "atoms_without_their_four_usual_neighbours": {"Si bonded to 3 C and 1 Si": 2}}, "shortest_and_longest_bonds_ang": {"Si–C": [1.84, 2.0], "Si–Si": [2.37, 2.37]}, "least_and_greatest_bond_angle_deg": [91, 124]}, "at_the_core": {"ang_from_the_core's_middle": 0.6, "side": "the extra half-plane's (compressed)", "clean_site's_Voronoi_volume_percent_over_the_crystal's": 11.9, "clean_site's_neighbours": {"C": 3, "Si": 1}, "electron's_potential_energy_at_the_clean_site_over_the_far_atoms'_eV": 0.42, "nearest_atoms": "3 C at 1.89–1.90 Å", "ang_off_its_site": 0.45, "host_atoms_that_moved_over_0.3_bonds": 0, "Lowdin_charge_e": 0.89, "moment_added_to_the_cell_muB": 0.0, "charge_correction_eV": 0.1, "atoms": ["Al 0.00 0.00 0.00", "C 1.67 -0.83 -0.29", "C 0.01 1.89 0.11", "C -1.65 -0.81 0.47", "Si -2.51 -0.14 -1.14", "Si 2.52 -0.15 1.28", "Si -0.87 2.44 -1.40", "Si 1.77 2.42 -0.03", "Si -0.88 2.43 1.66", "Si 1.42 -2.69 -0.52", "Si -1.42 -2.67 0.67", "Si 2.55 -0.16 -1.76", "C -1.54 -0.76 -2.64", "Si -0.02 0.02 3.19", "Si -2.54 -0.14 1.93", "C 1.53 -0.79 2.78", "Si 0.03 0.04 -3.34", "C -2.60 1.74 -1.27", "C -0.44 -3.25 -0.80"]}, "in_the_perfect_crystal": {"nearest_atoms": "4 C at 1.97–1.98 Å", "ang_off_its_site": 0.0, "host_atoms_that_moved_over_0.3_bonds": 0, "Lowdin_charge_e": 0.82, "moment_added_to_the_cell_muB": 0.0, "charge_correction_eV": 0.1, "atoms": ["Al 0.00 0.00 0.00", "C 0.93 -0.66 1.61", "C 0.93 -0.66 -1.61", "C 0.00 1.98 0.00", "C -1.86 -0.66 0.00", "Si 0.01 -0.01 3.08", "Si 0.01 -0.01 -3.08", "Si -1.79 -2.50 0.00", "Si 1.76 2.52 0.00", "Si -0.88 2.52 1.53", "Si -2.67 -0.01 1.53", "Si 0.90 -2.50 -1.55", "Si 2.66 -0.01 -1.55", "Si -2.67 -0.01 -1.53", "Si 0.90 -2.50 1.55", "Si -0.88 2.52 -1.53", "Si 2.66 -0.01 1.55"]}}, "run_times": ["r²SCAN relaxation of the host alone in the dipole's cell, with a search for lower electronic states, in our DFT code (576 atoms): 290 s on 16 vCPUs (AMD EPYC).", "a search of a defect's sites and shapes, with the learned potential PET-MAD, 2 runs (576 atoms): 168 to 307 s each on 16 vCPUs (AMD EPYC, Intel Xeon).", "r²SCAN relaxation of the defect in the dipole's cell, with a search for lower electronic states, in our DFT code, 23 runs (576 atoms): 18 to 46 s each on one H100.", "relaxations with a learned potential, and not DFT, 8 runs (576 atoms): 5 to 12 s each on one shared H100.", "r²SCAN relaxation of the host after the guest has left, in the dipole's cell, with a search for lower electronic states, in our DFT code (576 atoms): 21 s on one H100.", "HSE06 single point of the defect in the dipole's cell, with a search for lower electronic states, in our DFT code, 4 runs (576 atoms): 29 to 31 s each on one H100.", "HSE06 single point of the host alone in the dipole's cell, with a search for lower electronic states, in our DFT code (576 atoms): 27 s on one H200.", "r²SCAN relaxation of carriers that the clean core traps, in the dipole's cell, with a search for lower electronic states, in our DFT code, 2 runs (576 atoms): 298 to 303 s each on 16 vCPUs (AMD EPYC).", "HSE06 single point of carriers that the clean core traps, in the dipole's cell, with a search for lower electronic states, in our DFT code (576 atoms): 28 s on one H200.", "dielectric-dependent r²SCAN hybrid single point of the defect in the dipole's cell, with a search for lower electronic states, in our DFT code (576 atoms): 39 s on one H100.", "dielectric-dependent r²SCAN hybrid single point of the host alone in the dipole's cell, with a search for lower electronic states, in our DFT code (576 atoms): 38 s on one H200.", "r²SCAN relaxation of the host alone in the perfect supercell, with a search for lower electronic states, in our DFT code (576 atoms): 245 s on 16 vCPUs (AMD EPYC).", "r²SCAN relaxation of the defect in the perfect supercell, with a search for lower electronic states, in our DFT code, 3 runs (576 atoms): 292 to 1,151 s each on 16 vCPUs (AMD EPYC).", "HSE06 single point of the defect in the perfect supercell, with a search for lower electronic states, in our DFT code (576 atoms): 38 s on one H200.", "HSE06 single point of the host alone in the perfect supercell, with a search for lower electronic states, in our DFT code (576 atoms): 29 s on one H200.", "dielectric-dependent r²SCAN hybrid single point of the defect in the perfect supercell, with a search for lower electronic states, in our DFT code (576 atoms): 40 s on one H100.", "dielectric-dependent r²SCAN hybrid single point of the host alone in the perfect supercell, with a search for lower electronic states, in our DFT code (576 atoms): 36 s on one H200."]}